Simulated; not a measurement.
{"formula": "Ti6CoSn2", "space_group": "P-62m", "property": "magnetic ground state among collinear orders", "method": {"name": "r²SCAN", "program": "dft", "known_error": "On metals with no moment on V to Ni or in an f shell in our tests, it told rightly whether a magnet has a net moment or is an antiferromagnet in 4 of 7, gave moments to 7 of 18 that have no magnetic order, and made weak magnets' moments several times too large. Its competing phases and elements may have used any of our builds. Put on one zero, their energies agreed within 0.13 meV per atom in nine of ten, but about one magnetic run in fifty ended in another state."}, "notes": ["The moments are spins alone, and a site's is that within a sphere whose radius is about 0.4 of its atom's shortest bond.", "A label such as Ti1 counts that element's sites, in the structure's order.", "The values with spin–orbit coupling rest on a further run, with no atom moved and the spins started along c. All the others leave it out.", "r²SCAN puts the magnetic metals Cr, Fe and Co too low in energy beside many of their compounds, so one that has been made can seem unstable, most of all where that element is among its competing phases.", "r²SCAN can give a metal moments that are too large, or that the real one lacks, and can choose the wrong order."], "caution": "Some of these results are doubtful; see the notes after them.", "values": {"magnetic_order": "antiferromagnetic", "kind_of_order_is_decided_in_this_method": true, "net_moment_μB_per_formula_unit": 0.0, "site_moments_μB": {"Ti1": [0.85, -0.85, 0.6, -0.6], "Co": [0.05, -0.05]}, "with_spin_orbit": {"sizes_of_spin_moments_μB": {"Ti": {"from": 0.0, "to": 0.86}}}, "without_it_on_the_same_k_points": {"sizes_of_spin_moments_μB": {"Ti": {"from": 0.0, "to": 0.86}}}, "list_of_orders": [{"order": "spins opposed in all of the Ti1–Ti1 pairs at 3.20 Å and none at 4.95 Å", "energy_meV_per_magnetic_atom": -15.7}, {"order": "no moments", "energy_meV_per_magnetic_atom": 0}]}, "structure": {"cell": {"a": 7.526, "c": 3.211}, "sites": [["Ti", "3f", 0.3809, 0, 0], ["Ti", "3g", 0.7609, 0, 0.5], ["Co", "1a", 0, 0, 0], ["Sn", "2d", "1/3", "2/3", 0.5]], "relaxed_in": "r²SCAN", "starting_structure": "a calculated one from the Open Quantum Materials Database"}, "ground_state": {"method": "r²SCAN", "program": "dft", "energy_above_hull_meV_per_atom": 36}, "notes_on_the_results": {"notes": ["By their coarse meshes of k-points, the list's energies can be several meV off.", "Spins are opposed in all of the Ti1–Ti1 pairs at 3.21 Å and in 2/3 at 4.07 Å.", "This is the lowest state found from six collinear starts. The list's distances and energies, per magnetic atom, are from rougher runs with fewer k-points, on the structure relaxed from parallel spins. The order that ends lowest has all at 3.20 Å and 2/3 at 4.95 Å opposed. With the two compared states relaxed and with the full k-points, this state lies 30 meV per magnetic atom below the state without moments. The atoms that count as magnetic here are half of the Ti."]}}